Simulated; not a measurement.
{"formula": "BaIn2Sb", "space_group": "P4mm", "property": "electric field gradients and quadrupole couplings", "method": {"name": "r²SCAN+rVV10", "program": "dft", "known_error": "In our tests on 74 crystals, 83 quadrupole couplings of various elements lay typically 10% from the measured ones, and within 25% four times in five, though small ones can be far off."}, "notes": ["The gradients are for atoms at rest. Vzz is the tensor's principal value of largest size. A coupling is the size of eQVzz/h, for the isotope's tabulated quadrupole moment Q (Stone, IAEA, INDC(NDS)-0833, 2021).", "Spin–orbit coupling is left out, which can move the gradients at and beside In and Sb. In our tests it moved some heavy elements' by next to nothing, and Bi's in Bi₂Se₃ by over half."], "caution": "Some of these results are doubtful; see the notes after them.", "structure": {"cell": {"a": 4.564, "c": 6.369}, "sites": [["Ba", "1a", 0, 0, 0], ["In", "2c", 0.5, 0, 0.4528], ["Sb", "1b", 0.5, 0.5, 0.7848]], "relaxed_in": "r²SCAN+rVV10", "starting_structure": "a calculated one from the Alexandria database"}, "values": {"sites": {"Ba": {"Vzz_1e21_V_per_m2": 1.19, "asymmetry": 0.0, "isotope": "137Ba", "quadrupole_coupling_size_MHz": 6.77, "highest_NQR_line_MHz": 3.39}, "In": {"Vzz_1e21_V_per_m2": 5.33, "asymmetry": 0.01, "isotope": "115In", "quadrupole_coupling_size_MHz": 99.6, "highest_NQR_line_MHz": 16.6}, "Sb": {"Vzz_1e21_V_per_m2": 4.5, "asymmetry": 0.0, "Vzz_axis": "along c", "isotope": "121Sb", "quadrupole_coupling_size_MHz": 59.1, "highest_NQR_line_MHz": 17.7}}}, "ground_state": {"method": "r²SCAN+rVV10", "program": "dft", "energy_above_hull_meV_per_atom": 77, "magnetic_order": "none"}, "notes_on_the_results": {"notes": ["By Löwdin's projections, Sb's p orbital along the axis of Vzz holds 1.17 electrons, and the two across it 1.21 each on average. These counts move charge from anions to cations, so they compare only between sites with like neighbours, and to about 0.03 electron. In our tests an imbalance of under 0.2 electron followed the gradient poorly.", "At Ba and In, a coarser mesh of k-points may change the gradient by up to a quarter, or by 0.04 × 10²¹ V/m² where it is small."]}, "run_times": {"this_property": ["r²SCAN+rVV10 single point with electric field gradients, 2 runs (4 atoms): 14 s (2,916 k-points) and 20 s (7,776 k-points) on 16 vCPUs (AMD EPYC).", "r²SCAN+rVV10 single point (4 atoms, 1,694 k-points): 42 s on 4 vCPUs (AMD EPYC).", "Together these used 12 vCPU-minutes."]}}